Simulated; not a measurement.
{"formula": "EuMgH4", "space_group": "Cmc2_1", "property": "infrared spectrum", "method": {"name": "r²SCAN, from the harmonic vibrations at Γ and the Born charges, with those charges from Berry phases, and with the electronic permittivity in HSE06", "program": "dft", "known_error": "In our tests of r²SCAN on 200 measured infrared and Raman lines of 41 crystals, half of the frequencies were within 1.6% and nine in ten within 7%, soft ones worst, but no intensity was compared with a measurement; none of those tests was on a magnet."}, "notes": ["By symmetry, the optical modes are 6A2, seen in Raman spectra alone; and 11A1 + 5B1 + 11B2, seen in both Raman and infrared spectra.", "Only a few kinds of bond are examined in naming a mode's motion, so it may also stretch others.", "The lines are at their harmonic, transverse frequencies. Stability away from Γ wasn't calculated. Intensities are areas, averaged over directions and for a mole of the formula as it's written. A relative one has the largest as 100, and is null where symmetry forbids the line. Brackets give the direction of the field that is absorbed. Only the main shares of the kinetic energy are given.", "The remaining notes are on the crystal's structure and ground state.", "r²SCAN can make the volume of a compound of divalent Eu 5% too small.", "r²SCAN puts europium's filled 4f states too high, so the real gap may be much wider than r²SCAN's.", "r²SCAN can choose the wrong magnetic order, or give one to a crystal that really has none."], "caution": "The crystal's structure or ground state is in some doubt; see the notes after the results.", "values": {"infrared_active_lines": 27, "strongest_line_cm-1": null}, "structure": {"cell": {"a": 3.863, "b": 13.105, "c": 5.542}, "sites": [["Eu", "4a", 0, 0.1516, 0], ["Mg", "4a", 0, 0.4163, 0.0505], ["H", "4a", 0, 0.068, 0.5965], ["H", "4a", 0, 0.2971, 0.2522], ["H", "4a", 0, 0.3322, 0.7725], ["H", "4a", 0, 0.4555, 0.4028]], "relaxed_in": "r²SCAN", "starting_structure": "a calculated one from the Materials Project"}, "ground_state": {"method": "r²SCAN", "program": "dft", "energy_above_hull_meV_per_atom": 0, "magnetic_order": "ferromagnetic"}, "notes_on_the_results": {"notes": ["In our tests HSE06's electronic permittivity was 5% below the measured one in MnO, but 20 and 51% above it in two compounds of Eu. In r²SCAN the gap is only 0.25 eV, under the 0.3 eV that we ask of an infrared spectrum. So the spectrum's numbers are only as calculated, and none but the number of lines counts as a value.", "The Born charges, as means over directions and each element's atoms, are 1.99 for Eu, 1.82 for Mg and −0.95 for H.", "The remaining notes are on the crystal's structure and ground state.", "Learned potentials relaxed some other structures of this formula and put them higher, and DFT didn't calculate them, so one may still be lower."]}, "run_times": {"this_property": ["r²SCAN finite-difference Γ-point phonons with their ground state (12 atoms, 320 k-points, spin-polarised): 5.0 min on 16 vCPUs (AMD EPYC).", "r²SCAN single point with Berry-phase polarisation, 25 runs (12 atoms, 700 k-points, spin-polarised): 17 to 50 s each on 16 vCPUs (AMD EPYC), summing to 13 min.", "HSE06 single point (12 atoms, 60 k-points, spin-polarised): 30 s on 16 vCPUs (AMD EPYC).", "HSE06 DFPT permittivity and Born charges with their ground state (12 atoms, 60 k-points, further k-points of its own for the field's response, spin-polarised): 2.5 min on 32 vCPUs (AMD EPYC).", "Together these used 6.4 vCPU-hours."]}}